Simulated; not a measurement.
{"formula": "Y3InO", "space_group": "Ama2", "property": "plasma frequency and Fermi velocity", "method": {"name": "r²SCAN+rVV10", "program": "The DFT code and BoltzTraP2 26.3.1", "known_error": "In our tests on 28 metals, its plasma frequencies missed the measured ones by 13% in the median and were mostly too high, most of all in the magnets Fe and FeSn, at 1.7 and 2.6 times the measured."}, "notes": ["BoltzTraP2 interpolated the bands from 943 irreducible k-points. The sums over the Fermi surface are at 300 K, without spin–orbit coupling. The plasma frequency is Drude's, unscreened. All electrons are taken to have one mean free path λ, which isn't calculated. Correlations that make electrons heavier are left out."], "values": {"plasma_frequency_eV": 1.48, "rms_fermi_velocity_1e5_m_per_s": 2.47, "resistivity_times_mean_free_path_1e-16_ohm_m2": 60.2, "lowest_plasma_frequency_eV": 1.02, "highest_plasma_frequency_eV": 1.79, "resistivity_times_mean_free_path_along_best_axis_1e-16_ohm_m2": 43.1, "resistivity_times_mean_free_path_along_worst_axis_1e-16_ohm_m2": 113}, "structure": {"cell": {"a": 5.349, "b": 11.062, "c": 8.576}, "sites": [["Y", "4b", 0.25, 0.1056, 0], ["Y", "4b", 0.25, 0.1094, 0.4083], ["Y", "4b", 0.25, 0.3924, 0.1969], ["In", "4b", 0.25, 0.3185, 0.6857], ["O", "4a", 0, 0, 0.5474]], "relaxed_in": "r²SCAN+rVV10", "starting_structure": "a calculated one from the Alexandria database"}, "ground_state": {"method": "r²SCAN+rVV10", "program": "dft", "energy_above_hull_meV_per_atom": 39, "magnetic_order": "none"}, "notes_on_the_results": {"notes": ["The plasma frequency is 1.79 eV along a, 1.52 along b and 1.02 along c, with a root mean square of 1.48. On their own k-mesh, these sums have 0.35 states per eV and atom at the Fermi level.", "The resistivity times λ is 43.1 × 10⁻¹⁶ Ω m² along a, 56.2 along b and 113 along c, with a harmonic mean of 60.2.", "The remaining notes are on the crystal's structure and ground state.", "The crystal lies 39 meV per atom above another structure of this formula, one built by analogy with a form of Pr₃InO, in space group Pm-3m."]}, "run_times": {"this_property": ["r²SCAN+rVV10 single point with band energies, 7 runs (10 atoms, 192 k-points): from 15 s (bands at 58 k-points) to 50 s (bands at 943 k-points) on 16 vCPUs (AMD EPYC), summing to 3.5 min.", "BoltzTraP2, band interpolation and Boltzmann transport, 4 runs (10 atoms, 6 bands): from 3 s (58 irreducible k-points) to 10 s (943 irreducible k-points) on 4 vCPUs (AMD EPYC), summing to 20 s.", "Together these used 58 vCPU-minutes."]}}